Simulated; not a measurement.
{"formula": "CaLaMg2", "space_group": "P4/mmm", "property": "Bader charges", "method": {"name": "r²SCAN, with Bader's analysis of the density", "program": "our DFT code", "known_error": "In our tests on over 100 crystals, our DFT code's and VASP's mean charges of an element differed by 0.01 e in the median, and by about 0.3 e at most, in perchlorates, where our DFT code's match a calculation with all the electrons."}, "notes": ["A Bader charge is not an oxidation state: in a salt it's usually smaller, and in an alloy it also counts how the atoms share the space.", "Our own script averages the atoms' charges, and gives any maximum of the density on a bond between two like atoms of a non-metal or metalloid to those atoms.", "Electrons between the atoms, as in an electride, count as an atom's unless the density has a maximum there."], "caution": "The crystal's structure or ground state is in some doubt; see the notes after the results.", "values": {"mean_charges_e": {"Ca": 1.2, "La": 0.64, "Mg": -0.92}, "mean_basin_volumes_Å3": {"Ca": 18.3, "La": 33.7, "Mg": 37.3}}, "structure": {"cell": {"a": 4.011, "c": 7.875}, "sites": [["Ca", "1a", 0, 0, 0], ["La", "1b", 0, 0, 0.5], ["Mg", "2h", 0.5, 0.5, 0.2486]], "relaxed_in": "r²SCAN", "starting_structure": "a calculated one from the Alexandria database"}, "ground_state": {"method": "r²SCAN", "program": "our DFT code", "energy_above_hull_meV_per_atom": 28, "magnetic_order": "ferromagnetic", "kind_of_order_is_decided_in_this_method": false}, "notes_on_the_results": {"notes": ["The remaining notes are on the crystal's structure and ground state.", "The crystal lies 28 meV per atom above another structure of this formula, one from the Materials Project in space group Fm-3m.", "The magnetic order is undecided, since the lowest states are too close to rank with confidence. DFT often gives a metal weak moments that the real one lacks, so this one's may not be real."]}, "run_times": {"this_property": ["Our DFT code, r²SCAN single point with Bader charges (4 atoms, 1,728 k-points, spin-polarised): 67 s on 4 vCPUs (AMD EPYC)."]}}